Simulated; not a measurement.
{"series": "Ions by the loss of OiPr from M(OiPr)4, in the gas", "what_changes": "the central atom, M", "about": "These values are gathered from the members' own records, and the series may have further members that aren't given here. A pair of members is compared in the methods that have both. The methods disagree on it if two put it in opposite orders, each by more than any stated margin, and it's otherwise too close to tell if one is within that margin. Signs are counted likewise. A percentage is null where the mean size is within the margin. Agreement between methods doesn't show that they're right.", "quantities": [{"quantity": "the threshold at 0 K of dissociative attachment, with the electron on what is lost, in eV", "methods_and_checks": ["A threshold is the least energy that an electron has to bring for the parts at rest, with no barrier or resonance calculated, and a negative one means that the step gives out energy. Single points in PySCF, in a triple-zeta basis with diffuse functions (quadruple zeta for CCSD(T)), on ωB97X-D3(BJ) structures, with a shared spin–orbit shift and, unless the value is vertical, zero-point energy. A member may never have been made. Each ion has the lowest form that any start reached. Other isomers weren't searched for, and may lie lower. Thresholds of attachment aren't checked against measurements."], "members": [{"member": "e⁻ + Ti(OiPr)4 → Ti(OiPr)3 + OiPr⁻", "ωB97M-V": 2.3, "PBE0-D3(BJ)": 2.37, "r²SCAN-D4": 2.53, "B2GP-PLYP-D3(BJ)": 2.58}, {"member": "e⁻ + Zr(OiPr)4 → Zr(OiPr)3 + OiPr⁻", "ωB97M-V": 3.22, "PBE0-D3(BJ)": 3.15, "r²SCAN-D4": 3.04, "B2GP-PLYP-D3(BJ)": 3.28}, {"member": "e⁻ + Hf(OiPr)4 → Hf(OiPr)3 + OiPr⁻", "ωB97M-V": 3.49, "PBE0-D3(BJ)": 3.38, "r²SCAN-D4": 3.29, "B2GP-PLYP-D3(BJ)": 3.52}], "agreement": {"margin": 0.05, "all methods": {"on_each_member's_sign": {"agree": 3, "disagree": 0}, "on_each_pair's_order": {"agree": 3, "disagree": 0}}, "PBE0-D3(BJ) against ωB97M-V": {"on_each_member's_sign": {"agree": 3, "disagree": 0}, "on_each_pair's_order": {"agree": 3, "disagree": 0}, "mean_difference": -0.0367, "mean_absolute_difference_as_percent_of_the_mean_size": 2.8, "mean_absolute_difference_in_changes_between_members_as_percent_of_their_mean_size": 15.1}, "r²SCAN-D4 against ωB97M-V": {"on_each_member's_sign": {"agree": 3, "disagree": 0}, "on_each_pair's_order": {"agree": 3, "disagree": 0}, "mean_difference": -0.05, "mean_absolute_difference_as_percent_of_the_mean_size": 6.8, "mean_absolute_difference_in_changes_between_members_as_percent_of_their_mean_size": 36.1}, "B2GP-PLYP-D3(BJ) against ωB97M-V": {"on_each_member's_sign": {"agree": 3, "disagree": 0}, "on_each_pair's_order": {"agree": 3, "disagree": 0}, "mean_difference": 0.123, "mean_absolute_difference_as_percent_of_the_mean_size": 4.1, "mean_absolute_difference_in_changes_between_members_as_percent_of_their_mean_size": 21.0}}}, {"quantity": "the threshold at 0 K of dissociative ionisation, in eV", "methods_and_checks": ["A threshold is the least energy that an electron has to bring for the parts at rest, with no barrier or resonance calculated, and a negative one means that the step gives out energy. Single points in PySCF, in a triple-zeta basis with diffuse functions (quadruple zeta for CCSD(T)), on ωB97X-D3(BJ) structures, with a shared spin–orbit shift and, unless the value is vertical, zero-point energy. A member may never have been made. Each ion has the lowest form that any start reached. Other isomers weren't searched for, and may lie lower. The check that follows covers only the members that are marked as within it. On 16 measured thresholds of dissociative ionisation (of halomethanes, three hydrides and three carbonyls), ωB97M-V is off by a mean of 0.25 eV (2.1%), which passes the limit of 3% that was set beforehand, as do its trends."], "members": [{"member": "e⁻ + Ti(OiPr)4 → Ti(OiPr)3⁺ + OiPr + 2 e⁻", "ωB97M-V": 10.47, "PBE0-D3(BJ)": 10.29, "r²SCAN-D4": 10.26, "B2GP-PLYP-D3(BJ)": 10.44}, {"member": "e⁻ + Zr(OiPr)4 → Zr(OiPr)3⁺ + OiPr + 2 e⁻", "ωB97M-V": 10.56, "PBE0-D3(BJ)": 10.36, "r²SCAN-D4": 10.3, "B2GP-PLYP-D3(BJ)": 10.6}, {"member": "e⁻ + Hf(OiPr)4 → Hf(OiPr)3⁺ + OiPr + 2 e⁻", "ωB97M-V": 10.88, "PBE0-D3(BJ)": 10.67, "r²SCAN-D4": 10.66, "B2GP-PLYP-D3(BJ)": 10.92}], "agreement": {"margin": 0.05, "all methods": {"on_each_member's_sign": {"agree": 3, "disagree": 0}, "on_each_pair's_order": {"agree": 2, "disagree": 0, "too_close_to_tell": 1}}, "PBE0-D3(BJ) against ωB97M-V": {"on_each_member's_sign": {"agree": 3, "disagree": 0}, "on_each_pair's_order": {"agree": 3, "disagree": 0}, "mean_difference": -0.197, "mean_absolute_difference_as_percent_of_the_mean_size": 1.8, "mean_absolute_difference_in_changes_between_members_as_percent_of_their_mean_size": 7.3}, "r²SCAN-D4 against ωB97M-V": {"on_each_member's_sign": {"agree": 3, "disagree": 0}, "on_each_pair's_order": {"agree": 2, "disagree": 0, "too_close_to_tell": 1}, "mean_difference": -0.23, "mean_absolute_difference_as_percent_of_the_mean_size": 2.2, "mean_absolute_difference_in_changes_between_members_as_percent_of_their_mean_size": 12.2}, "B2GP-PLYP-D3(BJ) against ωB97M-V": {"on_each_member's_sign": {"agree": 3, "disagree": 0}, "on_each_pair's_order": {"agree": 3, "disagree": 0}, "mean_difference": 0.0167, "mean_absolute_difference_as_percent_of_the_mean_size": 0.3, "mean_absolute_difference_in_changes_between_members_as_percent_of_their_mean_size": 17.1}}}, {"quantity": "the threshold at 0 K of dissociative attachment, with the electron on what remains, in eV", "methods_and_checks": ["A threshold is the least energy that an electron has to bring for the parts at rest, with no barrier or resonance calculated, and a negative one means that the step gives out energy. Single points in PySCF, in a triple-zeta basis with diffuse functions (quadruple zeta for CCSD(T)), on ωB97X-D3(BJ) structures, with a shared spin–orbit shift and, unless the value is vertical, zero-point energy. A member may never have been made. Each ion has the lowest form that any start reached. Other isomers weren't searched for, and may lie lower. Thresholds of attachment aren't checked against measurements."], "members": [{"member": "e⁻ + Ti(OiPr)4 → Ti(OiPr)3⁻ + OiPr", "ωB97M-V": 3.87, "PBE0-D3(BJ)": 4.04, "r²SCAN-D4": 4.19, "B2GP-PLYP-D3(BJ)": 4.34}, {"member": "e⁻ + Zr(OiPr)4 → Zr(OiPr)3⁻ + OiPr", "ωB97M-V": 4.67, "PBE0-D3(BJ)": 4.58, "r²SCAN-D4": 4.52, "B2GP-PLYP-D3(BJ)": 4.76}, {"member": "e⁻ + Hf(OiPr)4 → Hf(OiPr)3⁻ + OiPr", "ωB97M-V": 4.88, "PBE0-D3(BJ)": 4.74, "r²SCAN-D4": 4.73, "B2GP-PLYP-D3(BJ)": 4.94}], "agreement": {"margin": 0.05, "all methods": {"on_each_member's_sign": {"agree": 3, "disagree": 0}, "on_each_pair's_order": {"agree": 3, "disagree": 0}}, "PBE0-D3(BJ) against ωB97M-V": {"on_each_member's_sign": {"agree": 3, "disagree": 0}, "on_each_pair's_order": {"agree": 3, "disagree": 0}, "mean_difference": -0.02, "mean_absolute_difference_as_percent_of_the_mean_size": 3.0, "mean_absolute_difference_in_changes_between_members_as_percent_of_their_mean_size": 30.7}, "r²SCAN-D4 against ωB97M-V": {"on_each_member's_sign": {"agree": 3, "disagree": 0}, "on_each_pair's_order": {"agree": 3, "disagree": 0}, "mean_difference": 0.00667, "mean_absolute_difference_as_percent_of_the_mean_size": 4.6, "mean_absolute_difference_in_changes_between_members_as_percent_of_their_mean_size": 46.5}, "B2GP-PLYP-D3(BJ) against ωB97M-V": {"on_each_member's_sign": {"agree": 3, "disagree": 0}, "on_each_pair's_order": {"agree": 3, "disagree": 0}, "mean_difference": 0.207, "mean_absolute_difference_as_percent_of_the_mean_size": 4.6, "mean_absolute_difference_in_changes_between_members_as_percent_of_their_mean_size": 40.6}}}]}